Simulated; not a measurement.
{"formula": "TiTa5C3", "space_group": "C2/m", "property": "plasma frequency and Fermi velocity", "method": {"name": "r²SCAN", "program": "The DFT code and BoltzTraP2 26.3.1", "known_error": "In our tests on 28 metals, its plasma frequencies missed the measured ones by 13% in the median and were mostly too high, most of all in the magnets Fe and FeSn, at 1.7 and 2.6 times the measured."}, "notes": ["BoltzTraP2 interpolated the bands from 1784 irreducible k-points. The sums over the Fermi surface are at 300 K, without spin–orbit coupling. The plasma frequency is Drude's, unscreened. All electrons are taken to have one mean free path λ, which isn't calculated. Correlations that make electrons heavier are left out."], "values": {"plasma_frequency_eV": 4.12, "rms_fermi_velocity_1e5_m_per_s": 4.66, "resistivity_times_mean_free_path_1e-16_ohm_m2": 14.3, "lowest_plasma_frequency_eV": 3.39, "highest_plasma_frequency_eV": 5.01, "resistivity_times_mean_free_path_along_best_axis_1e-16_ohm_m2": 9.93, "resistivity_times_mean_free_path_along_worst_axis_1e-16_ohm_m2": 20.2}, "structure": {"cell": {"a": 9.599, "b": 7.268, "c": 7.878, "beta": 114.99}, "sites": [["Ti", "4i", 0.0986, 0, 0.303], ["Ta", "4g", 0, 0.2934, 0], ["Ta", "4i", 0.234, 0, 0.0312], ["Ta", "4i", 0.4313, 0, 0.6361], ["Ta", "8j", 0.1647, 0.2055, 0.6649], ["C", "2a", 0, 0, 0], ["C", "2c", 0, 0, 0.5], ["C", "4i", 0.3308, 0, 0.3342], ["C", "4i", 0.3327, 0, 0.8333]], "relaxed_in": "r²SCAN", "starting_structure": "a calculated one from the Alexandria database"}, "ground_state": {"method": "r²SCAN", "program": "dft", "energy_above_hull_meV_per_atom": 115, "magnetic_order": "none"}, "notes_on_the_results": {"notes": ["The plasma frequency is 5.01 eV along [101], 3.78 along b and 3.39 at 12° from [10−1], with a root mean square of 4.12. On their own k-mesh, these sums have 0.41 states per eV and atom at the Fermi level.", "The resistivity times λ is 9.93 × 10⁻¹⁶ Ω m² along [101], 16.8 along b and 20.2 at 12° from [10−1], with a harmonic mean of 14.3."]}, "run_times": {"this_property": ["r²SCAN single point with band energies, 8 runs (18 atoms, 196 k-points): from 13 s (bands at 93 k-points) to 48 s (bands at 608 k-points) on 16 vCPUs (AMD EPYC), summing to 4.0 min.", "BoltzTraP2, band interpolation and Boltzmann transport, 4 runs (18 atoms, 8 bands): from 3 s (93 irreducible k-points) to 15 s (1,784 irreducible k-points) on 4 vCPUs (AMD EPYC), summing to 27 s.", "Together these used 66 vCPU-minutes."]}}